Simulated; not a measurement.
{"material": "amorphous SiO₂/largely crystalline HfO₂ with an oxide layer of 75% Ga and 25% Ti", "family": "dipole layers between amorphous silica and largely crystalline hafnia", "design": {"dopant": "Ga", "codopant": "Ti", "share": 25}, "added_cations_1e14_per_cm2": {"Ga": 5.44, "Ti": 1.81}, "method": "Learned potentials made this structure. NEP89 quenched the two films, and PET-MAD relaxed them, and then, with every mass set to 25 u, melted the middle of the stack at 5000 K, held it at 3200 K for 4.5 ps, cooled it to 1400 K in 9 ps and then to 100 K, and relaxed it. r²SCAN at 500 eV (PAW, Γ point, dipole correction) then relaxed it for up to 12 steps, towards 0.12 eV/Å. Atoms tagged 0 stayed where the potentials put them, and those tagged 2 moved as one body. The undoped stacks' and crystalline oxides' values were calculated beforehand in the DFT code, with the same PAW files. A threshold shift is the vacuum step of a blank, which is the same stack with a layer of HfO₂, less this stack's.", "check_against_measurements": "This method missed its check: for six elements, differences between mean shifts were 0.32 V off, where 0.25 was allowed and predicting no change gives 0.44. That supports a large change's direction, and not its size. The other quantities are unchecked. No measured shift was compared for Ga. Measured with Ti alone, in other stacks: about +0.25 V for 1 nm of its oxide (Maeng et al., Applied Physics Letters 96, 082905, 2010).", "limits": "There is no silicon channel, gate metal or fixed charge, and the layer was put at the interface by hand. The potentials have no explicit long-range electrostatics. PET-MAD's energies favour large dipoles more than r²SCAN's do, so it probably exaggerates differences between layers. The slab's free faces can set its gap. The melt's height is fixed by an assumed volume for each oxide, which the added thickness mostly repeats.", "note": "This is one small glass. Its step scatters from glass to glass by 0.6 to 1.2 V, depending on the layer, so only the mean of many is a prediction. A state's shares are as the DFT code divides it among the atoms, and another division would give other shares.", "zero_of_the_shifts": "The blank only adds HfO₂ to HfO₂, which should shift nothing, yet its vacuum step lies 0.26 ± 0.05 V from that of the stack with no layer, for an unknown cause. So the zero of these shifts is unsure by about that much, and those from the blank were mostly more negative than the measured ones.", "threshold_shift_of_all_cells_V": {"mean": 0.077, "standard_error": 0.066, "cells": 128, "mean_from_the_stack_with_no_layer": 0.342}, "r2SCAN": {"vacuum_step_hafnia_less_silica_eV": -2.841, "slab_gap_eV": 2.894, "highest_filled_state_shares": {"O": 0.95, "Si": 0.04, "Hf": 0.0, "Ga": 0.01, "Ti": 0.0}, "lowest_empty_state_shares": {"O": 0.22, "Si": 0.01, "Hf": 0.04, "Ga": 0.01, "Ti": 0.72}, "threshold_shift_V": 0.837, "largest_force_left_eV_per_angstrom": 0.627, "dopants": {"Ga": {"effective_coordination_number": 3.53, "oxygen_bond_angstrom": 1.824, "share_of_its_oxygens_on_Si": 0.79, "share_of_its_oxygens_on_Hf": 0.21}, "Ti": {"effective_coordination_number": 3.9, "oxygen_bond_angstrom": 1.86, "share_of_its_oxygens_on_Si": 0.67, "share_of_its_oxygens_on_Hf": 0.44}}, "Si_O_Si_bridges": 37, "oxygens_on_one_Si": 22, "O_O_bonds": 0}, "structure_from_the_learned_potentials": {"cell_angstrom": [10.5, 10.5, 29.0], "elements": "O O Si O Si Si Si O O O O Si O O O O O O O Si O Si O Si O Si Si O O Si O Si O O O O O Si O O Si O Si Si O O Si O O O O Si Si O O O Si O Si O O O O O O O O Si O Si Si O Hf O O Hf O Hf O O Hf O Hf O O O O O Hf Hf O O Hf O O O O Hf O O Hf O O O O O O O Hf Hf O O O O Hf O Hf O Hf Hf O O Hf Hf Hf O O Hf O O Hf O Hf O O O O Hf O Hf O O O O Ga O O Ga O Ti O O O Ga Ga Ga O O O O Ti O O Ga O", "tags": "011100011011011010010101011011011011110001000101111110110001100010011101221111111222212112211211212112111122122121222221122211212222211122112121111111111111111111111", "positions_angstrom": [[1.367, 3.552, 9.116], [0.511, 5.106, 10.925], [6.88, 4.817, 9.686], [8.188, 5.595, 14.92], [2.68, 0.043, 7.321], [1.785, 3.06, 7.62], [7.221, 2.867, 6.005], [4.424, 9.455, 13.135], [8.756, 9.046, 10.997], [1.906, 1.447, 7.553], [6.667, 10.475, 13.882], [3.474, 8.348, 12.442], [5.672, 4.278, 8.708], [0.382, 7.797, 15.58], [5.38, 0.147, 16.35], [3.459, 10.0, 8.667], [0.43, 10.333, 11.747], [0.466, 3.497, 6.695], [2.461, 7.602, 8.646], [0.506, 1.329, 12.321], [6.526, 1.433, 5.604], [4.148, 4.704, 14.909], [8.234, 2.994, 7.357], [7.637, 10.17, 10.599], [9.153, 5.465, 6.627], [5.263, 5.76, 12.366], [10.429, 3.591, 16.629], [6.089, 9.77, 6.838], [6.207, 10.055, 11.366], [9.69, 1.278, 14.79], [8.081, 5.749, 8.945], [10.372, 9.069, 10.904], [0.258, 2.504, 11.201], [5.876, 3.805, 6.218], [9.65, 1.765, 13.215], [0.352, 7.642, 11.5], [5.911, 5.498, 10.902], [1.295, 3.706, 10.711], [10.291, 7.312, 7.94], [7.688, 7.738, 7.415], [4.943, 3.433, 7.528], [8.648, 1.421, 20.07], [8.811, 6.591, 7.748], [9.366, 3.856, 6.475], [3.839, 0.305, 6.173], [3.496, 8.589, 10.816], [5.399, 0.698, 6.57], [4.839, 1.543, 12.694], [8.885, 6.06, 12.258], [7.836, 3.751, 13.088], [4.101, 6.852, 12.488], [10.494, 6.159, 12.035], [7.919, 5.336, 13.33], [5.242, 8.067, 8.628], [7.745, 3.654, 10.299], [4.641, 4.517, 13.314], [3.756, 8.474, 9.199], [8.5, 3.417, 5.085], [6.584, 8.789, 8.005], [0.095, 2.396, 15.585], [0.641, 5.709, 13.421], [1.533, 9.385, 7.024], [3.312, 3.668, 7.318], [7.314, 9.8, 9.054], [6.596, 8.173, 15.455], [0.505, 9.265, 9.417], [5.182, 1.82, 7.76], [9.681, 8.148, 16.675], [1.865, 1.469, 13.165], [5.493, 0.08, 12.718], [1.046, 8.33, 8.203], [8.271, 1.081, 10.948], [8.592, 9.525, 22.38], [5.094, 0.46, 23.908], [5.301, 5.36, 15.971], [1.75, 10.375, 18.212], [1.519, 9.145, 20.097], [4.979, 5.238, 18.465], [3.489, 9.228, 18.357], [5.104, 9.236, 20.274], [0.012, 2.32, 19.833], [10.34, 5.393, 22.099], [1.588, 4.274, 22.384], [3.342, 0.137, 22.096], [3.34, 5.384, 22.09], [8.714, 6.876, 16.927], [10.342, 0.142, 22.088], [5.078, 6.674, 19.961], [1.689, 5.144, 18.596], [6.842, 6.86, 23.481], [1.59, 0.459, 23.909], [3.264, 6.42, 18.21], [5.114, 10.438, 18.487], [1.587, 2.901, 23.859], [8.828, 3.817, 16.936], [10.323, 5.894, 18.687], [5.087, 2.902, 23.863], [8.377, 5.343, 18.506], [3.34, 2.858, 21.902], [8.234, 1.28, 15.553], [6.947, 2.614, 19.824], [8.589, 5.712, 23.915], [10.381, 0.8, 18.32], [1.647, 3.91, 20.255], [1.662, 6.61, 20.125], [1.815, 1.344, 19.844], [10.34, 8.116, 21.902], [6.841, 8.114, 21.898], [6.727, 7.873, 19.796], [10.342, 6.863, 23.487], [5.091, 5.711, 23.904], [5.168, 1.447, 19.863], [10.342, 2.866, 21.901], [3.0, 5.8, 15.097], [3.342, 6.857, 23.477], [3.341, 8.11, 21.894], [10.343, 1.609, 23.482], [6.843, 0.141, 22.091], [6.842, 1.607, 23.486], [3.433, 2.592, 19.741], [0.517, 3.312, 18.127], [8.592, 0.459, 23.908], [1.591, 9.524, 22.38], [3.342, 1.607, 23.487], [10.385, 7.613, 19.886], [5.054, 4.009, 20.224], [8.591, 8.154, 23.854], [3.305, 7.821, 19.799], [5.09, 8.152, 23.852], [8.593, 2.901, 23.856], [5.091, 4.269, 22.384], [6.842, 5.389, 22.092], [8.592, 4.276, 22.386], [3.514, 1.311, 17.836], [6.728, 3.964, 18.32], [8.394, 6.732, 19.986], [1.593, 8.153, 23.853], [5.092, 9.523, 22.38], [6.785, 9.27, 18.34], [8.614, 10.401, 18.584], [1.593, 5.712, 23.91], [8.67, 9.21, 20.202], [6.836, 2.862, 21.905], [8.636, 3.979, 20.116], [1.239, 6.136, 15.013], [8.689, 9.458, 16.54], [5.786, 2.856, 15.977], [7.39, 2.598, 16.645], [10.311, 10.327, 14.602], [6.933, 10.001, 15.554], [3.478, 3.119, 14.984], [6.515, 6.209, 13.303], [2.689, 3.559, 11.503], [1.354, 9.376, 14.759], [4.311, 1.871, 16.188], [8.338, 2.704, 11.682], [1.935, 10.132, 16.299], [3.396, 3.901, 18.202], [7.147, 1.334, 18.093], [6.611, 6.464, 17.959], [6.909, 6.497, 15.894], [10.435, 8.633, 18.083], [0.785, 4.949, 16.39], [3.345, 2.572, 12.917], [2.157, 8.438, 13.414]]}, "structure_after_r2SCAN": {"cell_angstrom": [10.5, 10.5, 29.0], "elements": "O O Si O Si Si Si O O O O Si O O O O O O O Si O Si O Si O Si Si O O Si O Si O O O O O Si O O Si O Si Si O O Si O O O O Si Si O O O Si O Si O O O O O O O O Si O Si Si O Hf O O Hf O Hf O O Hf O Hf O O O O O Hf Hf O O Hf O O O O Hf O O Hf O O O O O O O Hf Hf O O O O Hf O Hf O Hf Hf O O Hf Hf Hf O O Hf O O Hf O Hf O O O O Hf O Hf O O O O Ga O O Ga O Ti O O O Ga Ga Ga O O O O Ti O O Ga O", "tags": "011100011011011010010101011011011011110001000101111110110001100010011101221111111222212112211211212112111122122121222221122211212222211122112121111111111111111111111", "positions_angstrom": [[1.367, 3.552, 9.116], [0.874, 5.191, 10.925], [6.952, 4.727, 9.62], [8.701, 5.054, 14.924], [2.68, 0.043, 7.321], [1.785, 3.06, 7.62], [7.221, 2.867, 6.005], [4.83, 9.496, 12.978], [8.965, 9.067, 11.065], [1.906, 1.447, 7.553], [7.099, 10.28, 13.906], [3.937, 8.282, 12.418], [5.672, 4.278, 8.708], [1.064, 7.425, 15.639], [6.363, -0.399, 16.513], [3.459, 10.0, 8.667], [0.835, 10.346, 11.681], [0.466, 3.497, 6.695], [2.461, 7.602, 8.646], [0.957, 1.316, 12.3], [6.526, 1.433, 5.604], [4.674, 4.588, 15.064], [8.234, 2.994, 7.357], [7.964, 10.224, 10.471], [9.153, 5.465, 6.627], [5.66, 5.597, 12.432], [11.284, 3.086, 16.645], [6.089, 9.77, 6.838], [6.648, 10.436, 11.369], [10.393, 0.866, 14.807], [8.081, 5.749, 8.945], [10.593, 9.094, 10.969], [0.552, 2.585, 11.295], [5.876, 3.805, 6.218], [10.237, 1.561, 13.359], [0.632, 7.706, 11.608], [6.132, 5.348, 10.923], [1.574, 3.758, 10.674], [10.291, 7.312, 7.94], [7.688, 7.738, 7.415], [4.943, 3.433, 7.528], [9.545, 0.864, 20.177], [8.811, 6.591, 7.748], [9.366, 3.856, 6.475], [3.839, 0.305, 6.173], [3.684, 8.473, 10.817], [5.399, 0.698, 6.57], [5.308, 1.613, 12.884], [9.368, 6.02, 12.488], [8.461, 3.531, 12.781], [4.71, 6.861, 12.558], [10.947, 6.18, 12.129], [8.422, 5.024, 13.306], [5.242, 8.067, 8.628], [7.783, 3.481, 10.111], [4.907, 4.364, 13.359], [3.756, 8.474, 9.199], [8.5, 3.417, 5.085], [6.584, 8.789, 8.005], [0.911, 1.815, 15.687], [1.273, 5.625, 13.376], [1.533, 9.385, 7.024], [3.312, 3.668, 7.318], [7.314, 9.8, 9.054], [7.417, 7.742, 15.406], [0.505, 9.265, 9.417], [5.182, 1.82, 7.76], [10.376, 7.716, 16.721], [2.402, 1.546, 12.96], [5.947, 0.133, 12.785], [1.046, 8.33, 8.203], [8.875, 1.032, 10.521], [9.524, 8.942, 22.428], [6.026, -0.122, 23.955], [5.957, 5.053, 16.047], [2.654, 9.907, 18.291], [2.411, 8.603, 20.109], [5.878, 4.732, 18.564], [4.383, 8.724, 18.392], [5.98, 8.676, 20.332], [0.878, 1.825, 19.854], [11.271, 4.81, 22.147], [2.519, 3.691, 22.432], [4.274, -0.446, 22.144], [4.272, 4.801, 22.137], [9.49, 6.377, 16.91], [11.274, -0.441, 22.136], [5.962, 6.13, 20.065], [2.575, 4.634, 18.646], [7.773, 6.277, 23.529], [2.521, -0.124, 23.956], [4.162, 5.893, 18.291], [6.027, 9.9, 18.492], [2.519, 2.318, 23.906], [9.685, 3.29, 16.99], [11.222, 5.407, 18.661], [6.018, 2.32, 23.91], [9.264, 4.852, 18.481], [4.271, 2.276, 21.95], [8.944, 0.846, 15.558], [7.878, 2.089, 19.86], [9.52, 5.13, 23.962], [11.278, 0.305, 18.414], [2.563, 3.396, 20.293], [2.542, 6.078, 20.164], [2.7, 0.846, 19.946], [11.272, 7.533, 21.949], [7.772, 7.531, 21.946], [7.615, 7.326, 19.87], [11.273, 6.28, 23.534], [6.023, 5.128, 23.951], [6.088, 0.922, 19.865], [11.274, 2.283, 21.948], [3.645, 5.796, 15.226], [4.273, 6.275, 23.525], [4.273, 7.527, 21.941], [11.274, 1.026, 23.53], [7.774, -0.442, 22.138], [7.774, 1.024, 23.534], [4.336, 2.047, 19.827], [1.442, 2.822, 18.129], [9.524, -0.124, 23.956], [2.522, 8.941, 22.428], [4.273, 1.024, 23.534], [11.249, 7.078, 19.92], [5.96, 3.463, 20.298], [9.522, 7.572, 23.902], [4.199, 7.301, 19.833], [6.022, 7.569, 23.899], [9.525, 2.318, 23.904], [6.022, 3.686, 22.431], [7.774, 4.806, 22.14], [9.523, 3.693, 22.434], [4.335, 0.81, 17.92], [7.617, 3.497, 18.399], [9.292, 6.169, 20.015], [2.525, 7.57, 23.9], [6.024, 8.94, 22.428], [7.711, 8.761, 18.503], [9.522, 9.866, 18.664], [2.525, 5.129, 23.958], [9.596, 8.651, 20.298], [7.768, 2.279, 21.953], [9.6, 3.419, 20.108], [1.864, 5.804, 15.029], [9.44, 9.041, 16.586], [6.551, 2.417, 16.118], [8.188, 2.113, 16.704], [10.942, 9.906, 14.529], [7.683, 9.616, 15.463], [4.029, 3.137, 15.495], [6.979, 5.791, 13.33], [3.085, 3.594, 11.226], [1.976, 9.03, 14.842], [4.897, 1.968, 16.546], [8.865, 2.665, 11.244], [2.618, 9.668, 16.397], [4.328, 3.35, 18.256], [8.113, 0.87, 18.159], [7.452, 5.99, 18.037], [7.614, 6.087, 15.962], [11.102, 8.141, 18.161], [1.532, 4.47, 16.308], [3.844, 2.589, 12.527], [2.674, 8.248, 13.411]]}, "run_times": ["melt and quench of 2 cells with the learned potential PET-MAD, 64 runs (165 atoms): 2,139 to 5,651 s each on 4 vCPUs (AMD EPYC, Intel Xeon).", "r²SCAN relaxation, 128 runs (165 atoms): 107 to 778 s each on 16 vCPUs (AMD EPYC, Intel Xeon).", "HSE06 single point, 4 runs (165 atoms): 545 to 797 s each on 16 vCPUs (AMD EPYC)."]}